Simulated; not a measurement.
{"formula": "Mn5TiO12", "space_group": "C2/m", "property": "refractive index and optical absorption", "method": {"name": "r²SCAN+U+rVV10 by independent particles, moved to HSE06's gap, without excitons, local fields, phonons or spin–orbit coupling", "program": "dft", "known_error": "We have no test on magnets, and in our tests on 54 other crystals with direct gaps over 1.2 eV, it missed the refractive index measured below the gap by 3% on average."}, "notes": ["In a magnet one shift for all transitions is crude, and those within an ion's own shell, which colour many such crystals, are missing. Local fields would lower the index and the absorption most for light polarised perpendicular to its layers. In our tests on four layered semiconductors, that index less the one within the layers was 0.2 to 0.6 too high, so a large birefringence may be half the real one, and a small one many times too small or of the wrong sign.", "The onsets share the error of HSE06's gap. In our tests on 44 magnetic insulators of 3d metals, HSE06 missed the measured gap, mostly an edge of absorption, by 0.7 eV on average, and was usually too wide.", "Coordinates of k are in the reciprocal axes of the conventional cell.", "The remaining notes are on the crystal's structure and ground state.", "In our tests on oxides, the gap in r²SCAN with a U missed measured ones by 0.5 eV on average, and was about as often too wide as too narrow.", "r²SCAN+U+rVV10 can choose the wrong magnetic order, or give one to a crystal that really has none."], "values": {"refractive_index_at_long_wavelengths": 2.45, "electronic_permittivity": 5.98, "refractive_index_at_589_nm": 2.59, "refractive_index_at_589_nm_by_polarisation": {"perpendicular to the ab plane": 2.18, "along b": 2.77, "along a": 2.77}, "birefringence_at_long_wavelengths": 0.513, "birefringence_at_589_nm": 0.592, "abbe_number": 13, "onset_of_direct_absorption_at_1_per_μm_eV": 3.51, "onset_above_band_gap_eV": 0.29, "onset_of_direct_absorption_at_10_per_μm_eV": 3.72, "direct_absorption_at_589_nm_per_μm": 0, "efficiency_of_an_ideal_solar_cell_0.5_μm_thick_by_direct_absorption_percent": 1.1}, "structure": {"cell": {"a": 4.995, "b": 8.651, "c": 8.984, "beta": 100.67}, "sites": [["Mn", "2a", 0, 0, 0], ["Mn", "4g", 0, 0.3332, 0], ["Mn", "4h", 0, 0.1667, 0.5], ["Ti", "2d", 0, 0.5, 0.5], ["O", "4i", 0.1945, 0, 0.6085], ["O", "4i", 0.3689, 0, 0.1065], ["O", "8j", 0.1313, 0.1667, 0.8939], ["O", "8j", 0.2069, 0.3292, 0.6085]], "relaxed_in": "r²SCAN+U+rVV10 (U = 1.7 eV on Mn and 1.4 eV on Ti)", "starting_structure": "a calculated one from the Alexandria database"}, "ground_state": {"method": "r²SCAN+U+rVV10", "program": "dft", "energy_above_hull_meV_per_atom": 104, "magnetic_order": "ferromagnetic"}, "notes_on_the_results": {"notes": ["Every transition is moved up by 1.13 eV, which makes the least direct gap 3.48 eV, as in HSE06. The band gap in HSE06 is 3.22 eV, and without phonons nothing is absorbed between the two. The calculated cell is nearly 3 copies of a smaller one, whose bands it folds together, so the least direct gap here may be an indirect gap of that smaller cell.", "The transition across r²SCAN+U+rVV10's least direct gap, at a point near k = (0.53, 0, −0.05) in this cell's folded zone, is weak: its Kane energy 2|p|²/m is 0.10 eV, as a mean over polarisations. The first transition at that point whose mean Kane energy is 1 eV or more lies 0.56 eV higher.", "The polarisations' onsets lie close together: their spread, from where one reaches 1 per μm to where all do, is 0.06 eV.", "Up to 10 eV, the mean ε₂, smoothed by 0.1 eV, has peaks of 10 at 5.2 eV and 8.8 at 6.3 eV."]}, "run_times": {"this_property": ["HSE06 single point with band energies (18 atoms, 45 k-points, bands at 10 k-points, spin-polarised): 52 s on 16 vCPUs (AMD EPYC).", "r²SCAN+U+rVV10 single point with independent-particle optics (18 atoms, 240 k-points, 163 bands, k·p interpolation between the k-points, spin-polarised): 88 s on 16 vCPUs (AMD EPYC).", "r²SCAN+U+rVV10 single point with independent-particle optics (18 atoms, 240 k-points, 1 k-point for the optics, 55 empty bands, spin-polarised): 63 s on 16 vCPUs (AMD EPYC).", "Together these used 54 vCPU-minutes."]}}